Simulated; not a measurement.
{"formula": "Ti6Ni16Ge7", "space_group": "Fm-3m", "property": "phonon-limited electrical resistivity", "method": {"name": "An attempt at harmonic phonons and their coupling to the electrons by linear response in r²SCAN, without spin–orbit coupling, and then at the Boltzmann equation, whose result our own script scales to the converged plasma energy", "program": "dft"}, "notes": ["The DFT code relaxed the crystal again in r²SCAN, where its volume is the same. Linear response gave its harmonic phonons and their coupling to the electrons, on a mesh that stands for a supercell 11 Å wide. The electrons' smearing of 0.4 eV, with which the phonons were calculated, can hide a weak charge-density wave. For the sums over the Fermi surface, the phonons and their coupling were interpolated onto a much denser mesh."], "caution": "Some of these results are doubtful; see the notes after them.", "values": {"resistivity_300K_microohm_cm": null}, "structure": {"cell": {"a": 11.29}, "sites": [["Ti", "24e", 0.2987, 0, 0], ["Ni", "32f", 0.1182, 0.1182, 0.1182], ["Ni", "32f", 0.3344, 0.3344, 0.3344], ["Ge", "4a", 0, 0, 0], ["Ge", "24d", 0, 0.25, 0.25]], "relaxed_in": "r²SCAN", "starting_structure": "a calculated one from the Materials Project"}, "ground_state": {"method": "r²SCAN", "program": "dft", "energy_above_hull_meV_per_atom": 30, "magnetic_order": "none"}, "notes_on_the_results": {"notes": ["No value is given. Its Fermi surface has features that are too fine for the mesh. There were 2 runs, in which the phonons' mesh, the k-points and the Fermi surface's mesh stood for supercells of the following widths. At 11, 34 and 90 Å, the Fermi surface wasn't well resolved, and λ was 0.31. At 11, 34 and 135 Å, the same happened. No larger mesh was tried, by our limits on a calculation's memory and time.", "The run's numbers follow all the same. They may be far off.", "By the Boltzmann equation, phonons give a perfect crystal 78.7 μΩ cm at 300 K.", "Carriers, in r²SCAN: a plasma energy of 1.99 eV, 0.57 states per eV per atom at the Fermi level, and a root mean square speed of 0.18 × 10⁶ m/s.", "Scattering: λ = 0.31, and λ_tr = 0.31 with each collision counted by how much it turns the current. Half of λ_tr comes from phonons under 20.5 meV. The lifetime, by Drude's formula, is 15.7 fs.", "In μΩ cm, the resistivity is 1207 λ_tr over the square of the plasma energy in eV, times 0.94 for how fully 300 K excites the phonons, and times 0.87 for the rest: the current favours the states that scatter least, and the bands change within kT of the Fermi level. With only the temperature and the phonons' excitation changed, as in Ziman's formula, it rises by 0.373% per K at 300 K, and falls to 10.1 μΩ cm at 77 K, where that formula errs high. Half of the resistivity at 77 K comes from phonons under 18.4 meV.", "The mean free path, weighted by the current, is 3.64 nm. A square wire 8 nm wide along an edge of the cubic cell would have 107 μΩ cm, if its walls scatter every electron diffusely. Wires in other directions may differ: in our two tests on cubic metals, they gave up to 7% more in NiAl, and about twice as much in ReO₃.", "By Drude's formula, the resistivity is scaled from the plasma energy on the Fermi surface's mesh to the converged one. The mean free path isn't scaled, and its change with the mesh isn't given. With an eighth of the points on the mesh for the Fermi surface, the resistivity comes out within 1%, and the wire's differs by under 1%. The density of states on the mesh for the Fermi surface is 10% above the converged one, so λ is probably about as much too high. The figure that is given for the states at the Fermi level is the converged one, and not the mesh's. These numbers are from the run at 11, 34 and 135 Å. At q = (0.5, 0.5, 0.5) in the reciprocal axes of the cell that is given, where a distortion would double the primitive cell, the phonons are merely interpolated, so an instability there could be missed."], "on_the_method": {"known_error": "In our tests it gave 0.35 to 1.6 times the measured resistivities of 37 compounds, and typically 0.85 times. Those runs had passed the checks that this one failed."}}, "run_times": {"this_property": ["r²SCAN single point (29 atoms, 3×3×3 k-mesh): 10 s on 4 vCPUs (AMD EPYC).", "r²SCAN single point (29 atoms, 7×7×7 k-mesh): 18 s on 16 vCPUs (AMD EPYC).", "r²SCAN relaxation (29 atoms, 5×5×5 k-mesh, 3 steps): 13 s on 16 vCPUs (AMD EPYC).", "r²SCAN DFPT electron–phonon coupling with its ground state, Boltzmann resistivity and Eliashberg equations, 2 runs (29 atoms, 108 k-points, 4-point q-mesh): 91 min (2,048-point fine k- and q-mesh) and 2.6 h (6,912-point fine k- and q-mesh) on 60 vCPUs.", "Together these used 250 vCPU-hours."]}}